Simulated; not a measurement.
{"formula": "Ba2Co3F10", "space_group": "C2/m", "property": "refractive index and optical absorption", "method": {"name": "r²SCAN+U by independent particles, moved to HSE06's gap, without excitons, local fields, phonons or spin–orbit coupling", "program": "dft", "known_error": "We have no test on magnets, and in our tests on 54 other crystals with direct gaps over 1.2 eV, it missed the refractive index measured below the gap by 3% on average."}, "notes": ["In a magnet one shift for all transitions is crude, and those within an ion's own shell, which colour many such crystals, are missing.", "The onsets share the error of HSE06's gap. In our tests on 44 magnetic insulators of 3d metals, HSE06 missed the measured gap, mostly an edge of absorption, by 0.7 eV on average, and was usually too wide.", "The remaining notes are on the crystal's structure and ground state.", "In our tests on five chlorides and bromides, the gap in r²SCAN with a U was up to 1.5 eV too narrow. We have tested no fluoride, whose gap may be several eV too narrow.", "r²SCAN+U can choose the wrong magnetic order, or give one to a crystal that really has none."], "caution": "Some of these results are doubtful; see the notes after them.", "values": {"refractive_index_at_long_wavelengths": 1.56, "electronic_permittivity": 2.44, "refractive_index_at_589_nm": 1.57, "birefringence_at_long_wavelengths": 0.007, "birefringence_at_589_nm": 0.007, "abbe_number": 76, "onset_of_direct_absorption_at_1_per_μm_eV": 6.19, "onset_above_band_gap_eV": 1.2, "onset_of_direct_absorption_at_10_per_μm_eV": 7.38, "direct_absorption_at_589_nm_per_μm": 0, "efficiency_of_an_ideal_solar_cell_0.5_μm_thick_by_direct_absorption_percent": 0.0}, "structure": {"cell": {"a": 18.703, "b": 6.064, "c": 7.803, "beta": 111.41}, "sites": [["Ba", "4i", 0.1144, 0, 0.7189], ["Ba", "4i", 0.2197, 0, 0.3142], ["Co", "4g", 0, 0.2437, 0], ["Co", "4i", 0.3232, 0, 0.978], ["Co", "4i", 0.4248, 0, 0.5428], ["F", "4e", 0.25, 0.25, 0], ["F", "4h", 0, 0.2728, 0.5], ["F", "4i", 0.0148, 0, 0.1867], ["F", "4i", 0.2615, 0, 0.7117], ["F", "4i", 0.3637, 0, 0.2559], ["F", "4i", 0.483, 0, 0.818], ["F", "8j", 0.1127, 0.2353, 0.0302], ["F", "8j", 0.1496, 0.2581, 0.4728]], "relaxed_in": "r²SCAN+U (U = 2.3 eV on Co)", "starting_structure": "a calculated one from the Alexandria database"}, "ground_state": {"method": "r²SCAN+U", "program": "dft", "energy_above_hull_meV_per_atom": 0, "magnetic_order": "antiferromagnetic"}, "notes_on_the_results": {"notes": ["Every transition is moved up by 1.13 eV, which makes the least direct gap 4.99 eV, as in HSE06. That is also its band gap.", "The transition across r²SCAN+U's least direct gap is forbidden or nearly so: its Kane energy 2|p|²/m is under 0.01 eV. No transition at that point up to 3.0 eV higher has a mean Kane energy of 1 eV.", "Direct absorption that is under 1 per μm, but can still matter in a thick piece, begins at the least direct gap of 4.99 eV.", "Some polarisation reaches 1 per μm at 5.07 eV, but from 5.42 to 6.08 eV none does, and only at 6.20 eV do they all. The first polarisation lies along b and the last at 13° from a, 90° apart. In between, the strongest absorption falls back to 0.00 per μm, at 5.72 eV.", "A weaker band lies below the main absorption, and the onset at 1 per μm may be either's."]}, "run_times": {"this_property": ["HSE06 single point with band energies (60 atoms, 9 k-points, bands at 1 k-point, spin-polarised): 99 s on 32 vCPUs (AMD EPYC).", "r²SCAN+U single point with independent-particle optics (60 atoms, 48 k-points, 12-point k-mesh for the optics, 559 bands, k·p interpolation between the k-points, spin-polarised): 4.2 min on 16 vCPUs (AMD EPYC).", "r²SCAN+U single point with independent-particle optics (60 atoms, 48 k-points, 1 k-point for the optics, 202 empty bands, spin-polarised): 9.4 min on 16 vCPUs (AMD EPYC).", "Together these used 4.5 vCPU-hours."]}}